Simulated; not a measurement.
{"formula": "Mg2IrIn", "space_group": "P4/mmm", "property": "plasma frequency and Fermi velocity", "method": {"name": "r²SCAN", "program": "The DFT code and BoltzTraP2 26.3.1", "known_error": "In our tests on 28 metals, its plasma frequencies missed the measured ones by 13% in the median and were mostly too high, most of all in the magnets Fe and FeSn, at 1.7 and 2.6 times the measured."}, "notes": ["BoltzTraP2 interpolated the bands from 252 irreducible k-points. The sums over the Fermi surface are at 300 K, without spin–orbit coupling. The plasma frequency is Drude's, unscreened. All electrons are taken to have one mean free path λ, which isn't calculated. Correlations that make electrons heavier are left out."], "caution": "The crystal's structure or ground state is in some doubt; see the notes after the results.", "values": {"plasma_frequency_eV": 6.48, "rms_fermi_velocity_1e5_m_per_s": 10.0, "resistivity_times_mean_free_path_1e-16_ohm_m2": 12.2, "lowest_plasma_frequency_eV": 5.91, "highest_plasma_frequency_eV": 7.49, "resistivity_times_mean_free_path_along_best_axis_1e-16_ohm_m2": 9.41, "resistivity_times_mean_free_path_along_worst_axis_1e-16_ohm_m2": 14.3}, "structure": {"cell": {"a": 3.184, "c": 7.24}, "sites": [["Mg", "2g", 0, 0, 0.1989], ["Ir", "1c", 0.5, 0.5, 0], ["In", "1d", 0.5, 0.5, 0.5]], "relaxed_in": "r²SCAN", "starting_structure": "a calculated one from the Alexandria database"}, "ground_state": {"method": "r²SCAN", "program": "dft", "energy_above_hull_meV_per_atom": 73, "magnetic_order": "none"}, "notes_on_the_results": {"notes": ["The plasma frequency is 5.91 eV in the ab plane and 7.49 along c, with a root mean square of 6.48. On their own k-mesh, these sums have 0.29 states per eV and atom at the Fermi level.", "The resistivity times λ is 14.3 × 10⁻¹⁶ Ω m² in the ab plane and 9.41 along c, with a harmonic mean of 12.2.", "The remaining notes are on the crystal's structure and ground state.", "The crystal lies 73 meV per atom above another structure of this formula, one from OQMD in space group P6_3/mmc."]}, "run_times": {"this_property": ["r²SCAN single point with band energies, 3 runs (4 atoms, 576 k-points): from 12 s (bands at 105 k-points) to 24 s (bands at 320 k-points) on 4 vCPUs (Intel Xeon), summing to 50 s.", "BoltzTraP2, band interpolation and Boltzmann transport, 2 runs (4 atoms, 3 bands): 9 s (105 irreducible k-points) and 9 s (252 irreducible k-points) on 4 vCPUs (Intel Xeon).", "Together these used 4.5 vCPU-minutes."]}}